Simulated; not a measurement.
{"material": "A free film of α (corundum, R-3c) Al2O3 with (0001) faces, 8 layers of cations thick, at its crystal's own lattice, with 1 × (HCl taken up) on each face of the cell", "series": ["A free film of α (corundum, R-3c) Al2O3 with (0001) faces, 8 layers of cations thick, at its crystal's own lattice, with both faces ended alike. What changes is the ending."], "method": "Plane-wave PAW DFT in VASP 6.6.1, with static nuclei and a 600 eV cutoff, on a neutral periodic film of Al16O24Cl2H2 with 14 Å of vacuum and a dipole correction. It was cut from the crystal's r²SCAN+rVV10 structure (indexed on a cell of 4.750, 4.750 and 12.963 Å at 90.0°, 90.0° and 120.0°), with a face of 4.750 × 4.750 Å at 60.0°. Energies are on a 3×3 k-mesh. Levels are on a 4×4 one with Γ, which can miss a band's edge, and so are HSE06's energies, as differences from r²SCAN+rVV10's. One-shot HSE06 is HSE06's energy and levels on r²SCAN+rVV10's orbitals, without self-consistency. There is no vibrational energy, substrate or electrode. The learned potential PET-MAD, with an electrostatic term of ours, relaxed 1051 arrangements of a face on 3 cuts of the crystal, with the inside held, and then 61 whole films. With its steps, r²SCAN+rVV10 relaxed 1 structure. No larger cell was searched, and no other phase unless the film fell into it. Every atom was free, with no symmetry. The other functionals' values are single points on that structure and on its crystal's. By our own marks, a film keeps its phase if at most a twentieth of its middle layers' bonds break, as few are new, and as vectors they lie within 0.35 Å of the crystal's on average. A bond that moves by over 1.2 Å counts as broken.", "known_errors": ["We have no measured energy for this sort of ending.", "The crystals' ionisation energies in HSE06, one-shot or self-consistent, against 9 from photoemission on oxides and GaN: 7% off on average (our mark is 10%), and 3 are too large in size; the changes between them are 71% off (mark 50%), and 24 of 27 go the right way. This missed our marks.", "A search with twice the effort, from another seed, found a lower form, by over 0.02 J/m², in 3 of 34 films with an ending or moved ions that keep their phase. The largest gain was 0.09 J/m², or 8% of their mean surface energy.", "The records give the forms so found, but a film with no such start may have missed as much.", "With hydrogen on the faces, the levels depend on which of several nearly tied arrangements is lowest. In 33 of our first 94 watered films with several forms, those within 0.1 eV of each other differed by over 0.5 eV in the vacuum's step, and by up to 1.9 eV, or 30% of an ionisation energy.", "In PBEsol, Quantum ESPRESSO's energies for each area differ from VASP's by 1.1% on average, in 82 of our bare films.", "On average over the 27 of our bare Al2O3 films that had both, one-shot HSE06 differs from self-consistent HSE06 by 0.2% in the energy for each area, +0.06 eV (+0.8%) in the ionisation energy and -0.01 eV (-0.2%) in the gap."], "thickness_at_the_crystal's_density_nm": 1.73, "r²SCAN+rVV10_phase": "Of the 72 bonds that its middle has as cut, it has broken 0, and it has made 0 new. As vectors they lie 0.03 Å from the crystal's. The coordination there is 5.8. So it keeps its phase.", "energies": {"about": "The film's energy over that of its crystal and the gases, for the area of its two faces, so it's their mean. The cell takes up 2 HCl, as free molecules at 0 K.", "surface_energy_J_per_m2": {"r²SCAN+rVV10": 0.445, "r²SCAN": 0.327, "PBEsol": 0.376, "LDA": 0.37, "one-shot HSE06": 0.273, "spread_as_percent_of_the_main_value": 39}, "the_compound's_usual_phase": "α (corundum, R-3c)", "the_film's_energy_over_that_phase's_crystal_and_the_gases_meV_per_cation": {"r²SCAN+rVV10": 67.9, "r²SCAN": 49.8, "PBEsol": 57.3, "LDA": 56.5, "one-shot HSE06": 41.6}, "coverage": "5.12 × (HCl taken up) per nm²", "energy_of_the_change_from_the_bare_film_eV": {"for": "each (HCl taken up)", "r²SCAN+rVV10": -2.08, "r²SCAN": -1.941, "PBEsol": -1.801, "LDA": -2.019, "one-shot HSE06": -1.794, "methods_agree_on_the_sign": "yes"}}, "r²SCAN+rVV10_stress": {"about": "The film's stress beyond its crystal's, as the mean of its two faces. It's positive where a face would shrink, and x is along the cell's first axis.", "surface_stress_N_per_m": {"xx": -1.67, "yy": -2.83, "xy": 0.3}}, "levels_eV": {"the_top's_vacuum_over_the_bottom's": {"r²SCAN+rVV10": 0.0, "r²SCAN": 0.0, "PBEsol": 0.0, "LDA": 0.0}, "about_the_edges": "Against the vacuum beside each face. The film's own edges are its last filled and first empty levels, wherever in the film they lie. The crystal's edges are those of the bulk, placed by the mean potential at the middle layers' cations, so they leave out surface states and confinement.", "the_film's_own_edges": {"r²SCAN+rVV10": {"top": {"ionisation_energy": 8.77, "electron_affinity": 2.69}, "bottom": {"ionisation_energy": 8.77, "electron_affinity": 2.7}, "gap": 6.08}, "one-shot HSE06": {"top": {"ionisation_energy": 9.5, "electron_affinity": 2.47}, "bottom": {"ionisation_energy": 9.5, "electron_affinity": 2.47}, "gap": 7.03}}, "the_crystal's_edges": {"r²SCAN+rVV10": {"top": {"ionisation_energy": 9.33, "electron_affinity": 2.14}, "bottom": {"ionisation_energy": 9.33, "electron_affinity": 2.14}, "gap": 7.19}, "one-shot HSE06": {"top": {"ionisation_energy": 10.14, "electron_affinity": 2.01}, "bottom": {"ionisation_energy": 10.14, "electron_affinity": 2.01}, "gap": 8.14}}, "change_in_the_crystal's_ionisation_energy_from_the_bare_film_as_the_faces'_mean": {"r²SCAN+rVV10": 2.56, "one-shot HSE06": 2.56, "methods_agree_on_the_sign": "yes"}}, "r²SCAN+rVV10_structure": {"about": "Coordinations are Hoppe's effective ones, with their weighted bond lengths. An anion's charge is Bader's, with its hydrogens'. A face's anions are those down to 1.2 Å under its outer layer of cations. As cut, each layer has cations at more than one height, and the spacings are between the layers' mean heights, not between single planes.", "space_group_within_0.05_A": "P1", "its_cut_leaves_two_like_faces": true, "the_crystal": {"coordination": 5.8, "bond_A": 1.899, "bader_charge_e": 2.52, "anions": ["6 O on 4 cations at 1.91 Å, -1.68 e"]}, "layers_of_cations_from_the_top": {"coordination": [4.8, 5.8, 5.8, 5.8, 5.8, 5.8, 5.8, 4.8], "bond_A": [1.868, 1.898, 1.899, 1.898, 1.898, 1.899, 1.898, 1.868], "bader_charge_e": [2.49, 2.52, 2.52, 2.52, 2.52, 2.52, 2.52, 2.49]}, "spacings_between_them_A": [1.996, 2.212, 2.159, 2.157, 2.159, 2.212, 1.996], "their_changes_from_the_crystal's_percent": [-7.6, 2.4, -0.1, -0.1, -0.1, 2.4, -7.6], "each_face's_anions_and_any_foreign_ones_inside": {"top": ["1 Cl on 1 cation at 2.09 Å, -0.80 e", "2 O on 3 cations at 1.80 Å, -1.66 e", "1 OH on 3 cations at 1.96 Å, -0.87 e"], "bottom": ["1 Cl on 1 cation at 2.09 Å, -0.80 e", "2 O on 3 cations at 1.80 Å, -1.66 e", "1 OH on 3 cations at 1.96 Å, -0.87 e"]}, "cell_A": [[4.75, 0.0, 0.0], [2.375, 4.113, 0.0], [0.0, 0.0, 34.6]], "fractional_positions": {"Cl": "0.9644 0.0348 0.7981; 0.9978 0.0351 0.2019", "H": "0.4730 0.5866 0.7451; 0.0579 0.5275 0.2549", "Al": "0.9631 0.0202 0.7378; 0.3244 0.3186 0.6926; 0.6743 0.6647 0.6831; 0.9962 0.0025 0.6319; 0.3328 0.3357 0.6176; 0.6648 0.6681 0.5695; 0.9990 0.0011 0.5555; 0.3320 0.3349 0.5069; 0.6654 0.6683 0.4931; 0.9984 0.0013 0.4445; 0.3313 0.3355 0.4305; 0.6669 0.6676 0.3823; 0.9970 0.0042 0.3681; 0.3373 0.3262 0.3169; 0.6412 0.6762 0.3074; 0.9816 0.0374 0.2622", "O": "0.3383 0.6553 0.7219; 0.6486 0.9854 0.7172; 0.9730 0.3481 0.7164; 0.0279 0.6405 0.6566; 0.6327 0.3399 0.6561; 0.3352 0.0160 0.6559; 0.9984 0.3084 0.5938; 0.6924 0.0014 0.5937; 0.3030 0.6954 0.5933; 0.6655 0.3617 0.5313; 0.3590 0.9749 0.5312; 0.9712 0.6681 0.5312; 0.6377 0.0291 0.4688; 0.3322 0.6413 0.4688; 0.0254 0.3348 0.4687; 0.9968 0.6973 0.4067; 0.6921 0.3080 0.4062; 0.3051 0.0019 0.4062; 0.3495 0.6653 0.3441; 0.9708 0.3678 0.3439; 0.6667 0.9726 0.3433; 0.3193 0.0276 0.2836; 0.6322 0.3520 0.2828; 0.9919 0.6621 0.2781"}}, "run_times": ["a crystal's r²SCAN+rVV10 relaxation in VASP, with steps from PET-MAD (10 atoms): 409 s on 8 vCPUs (AMD EPYC).", "a search of the faces with the learned potential PET-MAD, 10 runs (40 to 44 atoms): 100 to 298 s each on 16 vCPUs (AMD EPYC, Intel Xeon).", "a film's r²SCAN+rVV10 relaxation in VASP, with steps from PET-MAD, 2 runs (40 to 44 atoms): 349 to 428 s each on 16 vCPUs (AMD EPYC, Intel Xeon).", "relaxations with the learned potential PET-MAD, 3 runs (40 to 44 atoms): 29 to 271 s each on 8 vCPUs (AMD EPYC).", "a film's single points in VASP, in r²SCAN+rVV10, r²SCAN, PBEsol and the LDA, with Bader's charges by critic2, 2 runs (40 to 44 atoms): 370 to 511 s each on 16 vCPUs (AMD EPYC, Intel Xeon).", "a film's one-shot HSE06 single point in VASP, after one in r²SCAN+rVV10, 2 runs (40 to 44 atoms): 547 to 890 s each on 16 vCPUs (AMD EPYC, Intel Xeon).", "a crystal's single points in VASP, in r²SCAN+rVV10, r²SCAN, PBEsol and the LDA, with Bader's charges by critic2, 2 runs (10 atoms): 139 to 185 s each on 8 vCPUs (AMD EPYC).", "a crystal's one-shot HSE06 single point in VASP, after one in r²SCAN+rVV10 (10 atoms): 135 s on 16 vCPUs (AMD EPYC).", "a crystal's one-shot HSE06 single point in VASP, after one in r²SCAN+rVV10 (10 atoms): 212 s on 8 vCPUs (AMD EPYC).", "a molecule's r²SCAN+rVV10 relaxation in VASP, and its single points in the other functionals (2 atoms): 239 s on 16 vCPUs (AMD EPYC)."]}